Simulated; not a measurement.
{"formula": "TlPm(SeO4)2", "space_group": "C2/m", "property": "band gap", "method": {"name": "HSE06, without phonons or spin–orbit coupling, but for the values that name the coupling", "program": "our DFT code", "known_error": "In our tests on crystals other than halides to which it gave 4 to 6 eV, HSE06 missed 14 measured band gaps by 0.4 eV on average, nearly always too narrow, and 28 edges of absorption by as much, either way."}, "notes": ["Real 4f levels can lie within the gap, and absorb light below it.", "Coordinates of k are in the reciprocal axes of the conventional cell.", "The remaining notes are on the crystal's structure and ground state.", "Pm is calculated as trivalent, with its 4f electrons held in the core, so their moment and levels are left out. Its PAW file is pslibrary's, regenerated with an added f projector that was set by agreement with VASP.", "The ground state's values with spin–orbit coupling are our DFT code's without it, plus the changes that VASP finds in r²SCAN, since our DFT code can't add it with our PAW files that hold 4f electrons in the core."], "structure": {"cell": {"a": 9.067, "b": 5.844, "c": 8.544, "beta": 92.82}, "sites": [["Tl", "2a", 0, 0, 0], ["Pm", "2c", 0, 0, 0.5], ["Se", "4i", 0.3723, 0, 0.7251], ["O", "4i", 0.247, 0, 0.5785], ["O", "4i", 0.3052, 0, 0.8966], ["O", "8j", 0.0238, 0.2706, 0.299]], "relaxed_in": "r²SCAN", "starting_structure": "a calculated one from the Alexandria database"}, "values": {"band_gap_eV": 5.43, "gap_type": "indirect", "valence_top_at": "zone-boundary point k = (0.5, 0.5, −0.5)", "conduction_bottom_at": "zone-boundary point k = (1, 0, −0.5)", "least_direct_gap_eV": 5.66, "least_direct_gap_at": "zone-boundary point k = (1, 0, −0.5)", "band_gap_with_spin_orbit_eV": 5.39, "least_direct_gap_with_spin_orbit_eV": 5.62}, "ground_state": {"method": "r²SCAN", "program": "our DFT code", "energy_above_hull_meV_per_atom": 0, "band_gap_eV": 4.46, "band_gap_with_spin_orbit_eV": 4.42, "magnetic_order_without_4f_moments": "none"}, "notes_on_the_results": {"notes": ["The gap with spin–orbit coupling is HSE06's, less the 0.04 eV that the coupling takes from the gap in VASP's r²SCAN on this structure. That is only an estimate. The least direct gap with it is estimated in the same way. The coupling can't be added in our DFT code, since our PAW files with 4f electrons in the core are only scalar-relativistic."]}, "run_times": {"this_property": ["Our DFT code, HSE06 single point with band energies (12 atoms, 24 k-points, bands at 2 k-points): 42 s on 16 vCPUs (Intel Xeon)."]}}